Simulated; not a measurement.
{"formula": "Ga4SiO8", "space_group": "C2/m", "property": "relaxed structure and formation energy", "method": {"name": "r²SCAN", "program": "dft", "known_error": "On oxides and halides in our tests, it missed measured formation enthalpies by 0.07 eV per atom and volumes by 1% on average. Its competing phases and elements may have used any of our builds. Put on one zero, their energies agreed within 0.13 meV per atom in nine of ten, but about one magnetic run in fifty ended in another state."}, "notes": ["A learned potential took the relaxation's first steps, and DFT finished it. No distortion of lower symmetry was looked for, except any that an order of spins or orbitals brings, so the crystal may be unstable against one.", "The hull is built from a list of measured and predicted phases of these elements, in the same method. Most of those were relaxed by a learned potential and then loosely by DFT, which in a few left the potential's cell as it was.", "A label such as Ga1 counts that element's sites, in the structure's order.", "The formation energy is relative to α-Ga, diamond Si and O₂ molecules.", "Our list of phases has no other structure of this formula, so none was compared.", "The relaxed crystal is itself among the listed phases, one from the Materials Project.", "The gap in r²SCAN is typically 20 to 30% too narrow, by our tests."], "values": {"formation_energy_eV_per_atom": -2.237, "energy_above_hull_meV_per_atom": 65, "cohesive_energy_eV_per_atom": 5.22, "band_gap_eV": 3.41, "gap_is_direct": false, "least_direct_gap_eV": 3.43, "density_g_per_cm3": 5.32, "volume_Å3_per_atom": 10.45, "magnetic_order": "none", "dimensions_of_bonding": 3, "is_polar": false, "nearest_neighbours_Å": {"Si–O": 1.72, "Ga–O": 1.81}, "neighbours": {"Ga1": "6 O at 1.91 to 2.11 Å [GaO₆ octahedron, uneven bonds, angles 81 to 101°]", "Ga2": "4 O (2 at 1.81, 1 at 1.84 and 1 at 1.87 Å) [GaO₄ tetrahedron]", "Si": "6 O (2 at 1.72 and 4 at 1.88 Å) [SiO₆ octahedron, angles 77 to 103°]", "O1": "3 Ga (2 at 1.81 and 1 at 1.95 Å)", "O2": "1 Si at 1.72 Å and 2 Ga at 1.91 Å", "O3": "4 Ga (1 at 1.87, 2 at 2.01 and 1 at 2.11 Å)", "O4": "1 Ga at 1.84 Å and 2 Si at 1.88 Å"}, "shortest_distances_of_other_pairs_Å": {"Ga–Ga": 2.94, "Si–Si": 2.94, "Ga–Si": 3.24}, "lowest_mixture_of_other_formulas": [{"formula": "Ga2O3", "space_group": "C2/m", "share_of_atoms": 0.769, "formation_energy_eV_per_atom": -2.087, "structure_is_from": "the Materials Project"}, {"formula": "SiO2", "space_group": "P3_221", "share_of_atoms": 0.231, "formation_energy_eV_per_atom": -3.021, "structure_is_from": "the Materials Project"}], "energy_above_that_mixture_meV_per_atom": 65}, "structure": {"cell": {"a": 12.291, "b": 2.942, "c": 9.311, "beta": 126.2}, "sites": [["Ga", "4i", 0.2435, 0, 0.6434], ["Ga", "4i", 0.461, 0, 0.2774], ["Si", "2a", 0, 0, 0], ["O", "4i", 0.1156, 0, 0.7031], ["O", "4i", 0.1523, 0, 0.2066], ["O", "4i", 0.3544, 0, 0.5367], ["O", "4i", 0.4447, 0, 0.0681]], "relaxed_in": "r²SCAN", "before_relaxation": {"source": "a calculated one from the Alexandria database", "space_group": "C2/m", "cell": {"a": 12.485, "b": 2.981, "c": 9.424, "beta": 126.31}, "sites": [["Ga", "4i", 0.2432, 0, 0.6443], ["Ga", "4i", 0.4615, 0, 0.2775], ["Si", "2a", 0, 0, 0], ["O", "4i", 0.1153, 0, 0.7046], ["O", "4i", 0.1528, 0, 0.2056], ["O", "4i", 0.354, 0, 0.5359], ["O", "4i", 0.4461, 0, 0.0689]]}}, "notes_on_the_results": {"notes": ["Through its 6 O, Ga1 shares edges with 4 Ga, and corners with 5 Ga (Ga–O–Ga 109 to 126°) and 2 Si. Through its 4 O, Ga2 shares corners with 7 Ga (Ga–O–Ga 108 to 126°) and 2 Si. Through its 6 O, Si shares edges with 2 Si, and corners with 8 Ga.", "No moments survive from a start with parallel spins.", "The band gap is indirect, from a point near k = (0.56, 0, −0.31) to Γ. At their nearest, the two edges' k-points lie 0.29 Å⁻¹ apart. The least direct gap lies at Γ. Here k is in the reciprocal axes of the conventional cell."]}, "run_times": {"relaxation_and_ground_state": ["The learned potential PET-MAD, first guess at the structure, which DFT may not use (13 atoms): 14 s on 4 vCPUs (AMD EPYC).", "r²SCAN single point, 2 runs (13 atoms): 10 s (81 k-points, spin-polarised) and 17 s (300 k-points) on 4 vCPUs (Intel Xeon 6975P-C).", "r²SCAN relaxation (13 atoms, 81 k-points, 5 steps): 7 s on 4 vCPUs (Intel Xeon 6975P-C).", "r²SCAN single point with band energies, 2 runs (13 atoms, 81 k-points): 8 s (bands at 16 k-points) and 29 s (bands at 126 k-points) on 4 vCPUs.", "Together these used 5.7 vCPU-minutes."]}}